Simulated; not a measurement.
{"formula": "Hf2ZrAs", "space_group": "Cmcm", "property": "electric field gradients and quadrupole couplings", "method": {"name": "r²SCAN", "program": "dft", "known_error": "In our tests on 74 crystals, 83 quadrupole couplings of various elements lay typically 10% from the measured ones, and within 25% four times in five, though small ones can be far off."}, "notes": ["The gradients are for atoms at rest. Vzz is the tensor's principal value of largest size. A coupling is the size of eQVzz/h, for the isotope's tabulated quadrupole moment Q (Stone, IAEA, INDC(NDS)-0833, 2021).", "Spin–orbit coupling is left out, which can move the gradients at and beside Hf. In our tests it moved some heavy elements' by next to nothing, and Bi's in Bi₂Se₃ by over half."], "caution": "Some of these results are doubtful; see the notes after them.", "values": {"sites": {"Hf": {"Vzz_1e21_V_per_m2": -4.84, "asymmetry": 0.45, "isotope": "177Hf", "quadrupole_coupling_size_MHz": 395, "highest_NQR_line_MHz": 82.8}, "Zr": {"Vzz_1e21_V_per_m2": 7.39, "asymmetry": 0.75, "isotope": "91Zr", "quadrupole_coupling_size_MHz": 31.5, "highest_NQR_line_MHz": 8.68}, "As": {"Vzz_1e21_V_per_m2": -4.4, "asymmetry": 0.67, "Vzz_axis": "along a", "isotope": "75As", "quadrupole_coupling_size_MHz": 33.1, "highest_NQR_line_MHz": 17.7}}}, "structure": {"cell": {"a": 3.623, "b": 10.508, "c": 8.552}, "sites": [["Hf", "8f", 0, 0.1366, 0.0396], ["Zr", "4c", 0, 0.4404, 0.25], ["As", "4c", 0, 0.7289, 0.25]], "relaxed_in": "r²SCAN", "starting_structure": "a calculated one from the Alexandria database"}, "ground_state": {"method": "r²SCAN", "program": "dft", "energy_above_hull_meV_per_atom": 2, "magnetic_order": "none"}, "notes_on_the_results": {"notes": ["By Löwdin's projections, As's p orbital along the axis of Vzz holds 1.29 electrons, and the two across it 1.27 each on average. These counts move charge from anions to cations, so they compare only between sites with like neighbours, and to about 0.03 electron. In our tests an imbalance of under 0.2 electron followed the gradient poorly.", "At Hf and Zr, a coarser mesh of k-points may change the gradient by up to a quarter, or by 0.04 × 10²¹ V/m² where it is small."]}, "run_times": {"this_property": ["r²SCAN single point with electric field gradients, 2 runs (8 atoms): 19 s (1,080 k-points) and 25 s (2,520 k-points) on 16 vCPUs (AMD EPYC).", "r²SCAN single point (8 atoms, 576 k-points): 43 s on 4 vCPUs (AMD EPYC).", "Together these used 15 vCPU-minutes."]}}